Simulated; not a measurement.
{"formula": "Rb2Mg2BiAs", "space_group": "P4mm", "property": "refractive index and optical absorption", "method": {"name": "r²SCAN with spin–orbit coupling, by independent particles, with the shift that would give HSE06's gap without the coupling, and without excitons, local fields or phonons", "program": "dft", "known_error": "In our tests it missed 15 measured gaps of compounds of Tl, Pb or Bi by 0.4 eV on average, mostly too low, and eight refractive indices were 4% too high."}, "notes": ["Each transition is smeared by 0.1 eV, which limits how well an onset is placed.", "The remaining notes are on the crystal's structure and ground state.", "The ground state's two gaps alone don't show whether spin–orbit coupling has inverted the bands.", "Without spin–orbit coupling, the gap in r²SCAN+rVV10 of a compound of Pb, Bi or Po can be far wider than the real one, as it is in PbTe and Bi₂Te₃.", "With spin–orbit coupling a gap in r²SCAN+rVV10 is usually too narrow, unless the bands are inverted, so it needn't be nearer the real one than the gap without."], "caution": "Some of these results are doubtful; see the notes after them.", "values": {"refractive_index_at_long_wavelengths": 2.78, "electronic_permittivity": 7.74, "refractive_index_at_589_nm": 3.27, "refractive_index_at_589_nm_by_polarisation": {"across c": 3.31, "along c": 3.2}, "birefringence_at_long_wavelengths": 0.102, "birefringence_at_589_nm": 0.108, "abbe_number": null, "onset_of_direct_absorption_at_1_per_μm_eV": 1.14, "onset_above_band_gap_eV": 0.4, "onset_of_direct_absorption_at_10_per_μm_eV": 2.27, "direct_absorption_at_589_nm_per_μm": 6.1, "efficiency_of_an_ideal_solar_cell_0.5_μm_thick_by_direct_absorption_percent": 19.0}, "structure": {"cell": {"a": 4.758, "c": 8.366}, "sites": [["Rb", "1a", 0, 0, 0], ["Rb", "1b", 0.5, 0.5, 0.2849], ["Mg", "2c", 0.5, 0, 0.6624], ["Bi", "1a", 0, 0, 0.4561], ["As", "1b", 0.5, 0.5, 0.8328]], "relaxed_in": "r²SCAN+rVV10", "starting_structure": "a calculated one from the Open Quantum Materials Database"}, "ground_state": {"method": "r²SCAN+rVV10", "program": "dft", "energy_above_hull_meV_per_atom": 25, "magnetic_order": "none"}, "notes_on_the_results": {"notes": ["Every transition is moved up by 0.09 eV, which without the coupling would make the least direct gap 1.23 eV, as in HSE06. The coupling narrows r²SCAN's least direct gap by 0.42 eV, to 0.72 eV, which the shift makes 0.81 eV. It narrows r²SCAN's band gap by 0.42 eV, and the same change turns the 1.16 eV in HSE06 into 0.74 eV.", "Direct absorption that is under 1 per μm, but can still matter in a thick piece, begins at the least direct gap of 0.81 eV.", "Some polarisation reaches 1 per μm at 0.94 eV, and at 1.39 eV all of them do, a spread of 0.44 eV. By axis, it is first reached at 0.94 eV across c and 1.39 eV along c.", "Up to 8 eV, the mean ε₂, smoothed by 0.1 eV, has a peak of 13 at 3.6 eV.", "Light of 589 nm lies above the direct gap, so the index there is the real part of a complex one, which we haven't tested and which can change fast with the wavelength. The mean index rises by 0.2973 from 656 to 486 nm, for an Abbe number of 7.7, which doesn't count, since the crystal absorbs at or near those wavelengths.", "Sunlight (AM1.5G) offers 58.1 mA/cm² above the band gap of 0.74 eV, of which a film 500 nm thick on a mirror, with no reflection at its front, absorbs 45.0 by direct transitions. With only the radiative loss of a perfect absorber with that gap, a film's efficiency would be 19.0%.", "Without the coupling, by the same functional and shift, absorption would reach 1 per μm at 1.33 eV, which is 0.17 eV above its band gap of 1.16 eV; the spread between polarisations would be 0.56 eV; at 589 nm the absorption would be 5.1 per μm and the index 3.19; a film's efficiency would be 27.2%."]}, "run_times": {"this_property": ["r²SCAN single point, 2 runs (6 atoms): 8 s (75 k-points) and 18 s (192 k-points) on 4 vCPUs (Intel Xeon).", "r²SCAN single point with band energies, 2 runs (6 atoms, 75 k-points): 9 s (bands at 12 k-points) and 21 s (bands at 59 k-points) on 4 vCPUs (Intel Xeon).", "HSE06 single point with band energies (6 atoms, 72 k-points, bands at 3 k-points): 21 s on 16 vCPUs (Intel Xeon).", "r²SCAN+SOC single point with band energies (6 atoms, 75 k-points, with a search for the band edges over many further k-points): 20 s on 16 vCPUs (Intel Xeon).", "r²SCAN+SOC single point with independent-particle optics (6 atoms, 196 k-points, 12,544-point k-mesh for the optics, 136 bands): 8.5 min on 16 vCPUs (Intel Xeon).", "r²SCAN single point with independent-particle optics (6 atoms, 196 k-points, 12,544-point k-mesh for the optics, 68 bands): 90 s on 16 vCPUs (Intel Xeon).", "r²SCAN single point with independent-particle optics (6 atoms, 100 k-points, 50-point k-mesh for the optics, 68 bands, k·p interpolation between the k-points): 36 s on 4 vCPUs (Intel Xeon).", "Together these used 3.0 vCPU-hours."]}}